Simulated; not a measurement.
{"formula": "AuSn", "space_group": "Fm-3m", "property": "Bader charges", "method": {"name": "r²SCAN, with Bader's analysis of the density", "program": "our DFT code", "known_error": "In our tests on over 100 crystals, our DFT code's and VASP's mean charges of an element differed by 0.01 e in the median, and by about 0.3 e at most, in perchlorates, where our DFT code's match a calculation with all the electrons."}, "notes": ["A Bader charge is not an oxidation state: in a salt it's usually smaller, and in an alloy it also counts how the atoms share the space.", "Our own script averages the atoms' charges, and gives any maximum of the density on a bond between two like atoms of a non-metal or metalloid to those atoms.", "Electrons between the atoms, as in an electride, count as an atom's unless the density has a maximum there.", "The values leave out spin–orbit coupling."], "values": {"mean_charges_e": {"Au": -0.77, "Sn": 0.77}, "mean_basin_volumes_Å3": {"Au": 25.6, "Sn": 20.5}}, "structure": {"cell": {"a": 5.692}, "sites": [["Au", "4a", 0, 0, 0], ["Sn", "4b", 0.5, 0.5, 0.5]], "relaxed_in": "r²SCAN", "starting_structure": "a calculated one from the Open Quantum Materials Database"}, "ground_state": {"method": "r²SCAN", "program": "our DFT code", "energy_above_hull_meV_per_atom": 43, "magnetic_order": "none"}, "notes_on_the_results": {"notes": ["The remaining notes are on the crystal's structure and ground state.", "The crystal lies 43 meV per atom above another structure of this formula, a measured one (COD 1510301) in space group P6_3/mmc."]}, "run_times": {"this_property": ["Our DFT code, r²SCAN single point with Bader charges (2 atoms, 17×17×17 k-mesh): 5 s on 4 vCPUs (Intel Xeon)."]}}